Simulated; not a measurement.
{"material": "amorphous Si₄₄Ge₂₂S₃₄", "nominal_atomic_percent": {"Ge": 22.0, "S": 34.0, "Si": 44.0}, "how_its_cells_were_made": "A learned potential (a NEP) cooled 6 melts of about 100 atoms (starting temperature 1200 K) at 0.7 K/ps, under 0.3 GPa, and another, PET-MAD, annealed them. VASP, in r²SCAN+rVV10 without spin, then relaxed each glass's atoms and volume at 0 K. The melts were cooled under a load, which was chosen to bring six trial glasses near their measured densities. So fast a quench leaves more disorder than a real glass has, and the composition may really crystallise or unmix.", "cells": 6, "density": {"method": "The volume that VASP's r²SCAN+rVV10 gave after the learned potential's quench.", "known_error": "It was about 4% under the measured density in 32 chalcogenide glasses and films.", "g_per_cm3": 2.9}, "thermal_conductivity": {"method": "Calculated by the harmonic theory of Allen and Feldman, in r²SCAN+rVV10 without spin, by our plane-wave PAW DFT code. That relaxed each cell's atoms again at its volume, to 0.003 eV/Å, and found its force constants by perturbation theory, at 300 eV and Γ. They were interpolated to 4×4×4 wavevectors, with the long-ranged forces of the Born charges. Those forces are left out in cells 4, 5 and 6, and the levels there are smeared by 0.05 eV. A mode's diffusivity sums its couplings to the others by the heat flux, and we gave that sum's delta function a Gaussian's standard deviation of 0.76 to 0.78 meV, which is four spacings of the lower half of the modes. The modes have Bose–Einstein statistics, and the structure is frozen at every temperature. Anharmonicity, the long free paths of sound waves, any electrons' heat and a film's interfaces are left out.", "known_error": "It usually reads low, and it failed its check on changes. For about 35 chalcogenide glasses and films at room temperature, it gave a median of about 0.75 of the measured value, and 0.6 to 1.15 for eight in ten. Most bulk selenides read about 0.7, as did Ge₂Sb₂Te₅, the best-measured film, while one laboratory's films and two Te-rich glasses mostly read high. It followed the changes among bulk Ge–Ga–Se glasses, but among like tellurides it did worse than assuming none. Other temperatures are unchecked, and many such glasses soften or crystallise below 600 K.", "numerical_tests": "In tests on about ten chalcogenide cells, another k-point moved the value at 300 K by up to 4%, and the recommended 500 eV by about 1% at most. Leaving out the Born charges' forces lowered it by 2 to 6%. VASP's force constants, with our own sum, gave 7% more in one cell. Twice the atoms moved GeSe₂'s by −1 ± 3%.", "at_300_k_w_per_m_k": 0.343, "its_standard_error_over_the_cells": 0.009, "by_cell_at_300_k_w_per_m_k": {"1": 0.375, "2": 0.329, "3": 0.341, "4": 0.359, "5": 0.34, "6": 0.315}, "thermal_diffusivity_at_300_k_mm2_per_s": 0.22, "by_temperature_w_per_m_k": {"100 K": 0.257, "150 K": 0.301, "200 K": 0.323, "250 K": 0.336, "300 K": 0.343, "400 K": 0.352, "500 K": 0.356, "600 K": 0.358}, "notes_on_the_results": {"cautions": ["Cell 4: Its response to a field was very uneven, or off by over 10% by the program's estimate, so it was run again without the field."]}}, "minimum_thermal_conductivity": {"method": "Cahill and Pohl's formula, for comparison, with the speeds of sound from Voigt's averages of VASP's r²SCAN+rVV10 elastic constants. For those a learned potential proposed how the ions follow a strain.", "known_error": "It reads high. For about 35 chalcogenides, the value at 300 K was a median 1.3 times the measured one, and 1.1 to 2.1 for eight in ten. Such cells' Young's moduli average about 14% under the measured ones, so the speeds are probably a little low.", "longitudinal_and_transverse_speeds_km_per_s": [5.06, 2.98], "at_300_k_w_per_m_k": 0.71, "at_high_temperature_w_per_m_k": 0.77}, "thermodynamics": {"method": "Our harmonic sums over the same r²SCAN+rVV10 modes of our DFT code, at constant volume.", "known_error": "They weren't checked against measurements. They leave out anharmonicity, expansion, the glass transition and the configurational entropy.", "heat_capacity_j_per_g_k": {"100 K": 0.276, "150 K": 0.385, "200 K": 0.459, "250 K": 0.507, "300 K": 0.54, "400 K": 0.577, "500 K": 0.597, "600 K": 0.608}, "vibrational_entropy_at_300_k_j_per_k_and_mole_of_atoms": 25.7, "zero_point_energy_mev_per_atom": 49.9}, "vibrations": {"method": "Our sums over the same harmonic r²SCAN+rVV10 modes and Allen–Feldman diffusivities of our DFT code, with the cells pooled. A participation ratio is 1 where all atoms share a mode's energy equally.", "known_error": "They weren't checked against measurements. In four cells of various glasses, VASP's wavenumbers agreed within about 5 cm⁻¹ (root mean square). So small a cell describes the lowest band poorly, and overstates a localised mode's participation ratio.", "columns": ["per cent of the modes", "their mean diffusivity in mm²/s", "per cent of the conductivity at 300 K", "their mean participation ratio at Γ", "per cent of the infrared intensity at Γ, by the Born charges of cells 1, 2 and 3"], "by_wavenumber_per_cm": {"0 to 50": [1.8, 1.26, 12.5, 0.27, 0.0], "50 to 100": [12.6, 0.428, 28.6, 0.37, 1.7], "100 to 150": [16.3, 0.313, 26.6, 0.41, 3.8], "150 to 200": [12.7, 0.227, 14.7, 0.46, 4.3], "200 to 250": [8.8, 0.158, 6.8, 0.35, 4.2], "250 to 300": [7.1, 0.111, 3.7, 0.26, 5.7], "300 to 350": [6.7, 0.067, 2.0, 0.17, 6.2], "350 to 400": [7.7, 0.048, 1.5, 0.15, 7.4], "400 to 450": [7.7, 0.041, 1.2, 0.15, 16.4], "450 to 500": [9.8, 0.049, 1.7, 0.17, 27.0], "500 to 550": [7.3, 0.034, 0.8, 0.12, 19.0], "550 to 600": [1.4, 0.008, 0.0, 0.04, 4.3], "600 to 650": [0.1, 0.0, 0.0, 0.04, 0.0]}}, "dielectric_response": {"method": "Perturbation theory in r²SCAN+rVV10 by our DFT code, on one shifted k-point, with the ions' part from the harmonic modes at Γ. One soft mode can dominate that part in a cell, so these are medians over cells 1, 2 and 3.", "known_error": "These weren't checked against measurements, and defect levels in a quenched cell's gap can inflate them. In 99 chalcogenide cells the electronic constant was a median 6% above that of a method in VASP, and the static one 9%. In cells 1, 2 and 3, the program warned that the k-points may be too few for this response.", "electronic_dielectric_constant": 9.54, "static_dielectric_constant": 12.4, "mean_born_charges_e": {"Ge": 0.61, "S": -1.88, "Si": 1.15}}, "run_times": ["r²SCAN+rVV10 relaxation, perturbation theory with a field and Allen–Feldman sums in our DFT code, 4 runs (100 atoms): 315 to 487 s each on 16 vCPUs (AMD EPYC).", "r²SCAN+rVV10 relaxation, perturbation theory and Allen–Feldman sums in our DFT code, 3 runs (100 atoms): 328 to 443 s each on 16 vCPUs (AMD EPYC)."]}